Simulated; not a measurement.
{"material": "amorphous Ta₄₃Si₂₅Zr₁₉Al₁₃ oxide", "family": "amorphous high-κ oxides", "design": {"base": "Ta", "second": "Si", "second_percent": 25, "third": "Al", "third_percent": 13, "fourth": "Zr", "fourth_percent": 19, "nitrogen": 0}, "nominal_atomic_percent": {"Al": 4.13, "O": 68.25, "Si": 7.94, "Ta": 13.65, "Zr": 6.03}, "method": "One cell of this glass, which learned potentials quenched from the melt and DFT then relaxed. One cell's values scatter about the glass's. Springs kept the hot anions from pairing. So fast a quench leaves more disorder than a real glass has, and the composition may really crystallise or unmix. VASP then calculated the cells in r²SCAN+rVV10 at one k-point, without spin. A cell counts as relaxed if no force is over 0.15 eV/Å. A learned potential proposes how the ions follow a strain or a field, and directions in which it slides are pinned. That can leave one cell's modulus a fifth too high. The moduli are Voigt's averages, an upper bound. Neighbours are counted within 1.32 times the cation's usual distance to its three nearest anions, and their means are over the cations. The mean bond length averages each kind of bond's median. The formation energy is from the elements' crystals and molecules, whose runs had their own cutoff and k-meshes, with no correction. The electrons' responses are plain r²SCAN's. The spectrum is of independent electrons on a finer mesh, with the empty bands raised by HSE06's shift. Tauc's line is fitted where α is 30,000 to 200,000 per cm, and no gap is given where it ends well below the cells' lowest transitions. The index is at 633 nm, from ε∞ in a finite field, with that spectrum's dispersion.", "check_against_measurements": {"summary": "Against measurements on dense films and bulk glasses of oxides and oxynitrides, this method's mean error, and its root-mean-square error in a change, were: density 1% low and 5% (45 cases); Young's modulus 18% low and 21% (29 cases); index 1% high and 3% (34 cases); dielectric constant κ 3% low and 37% (76 cases); Tauc gap 13% low and 23% (31 cases, and 1 with no value). Over amorphous materials of all sorts, they were 1% high and 2% for 50 bond lengths, and 1% high and 13% for 53 coordination numbers. No formation energy or thermal conductivity was compared.", "properties": {"density": {"bar": "met", "least_change_taken_as_resolved": "12%"}, "Young's modulus": {"bar": "missed, with an error in a change of 21% (23% among films), against a bar of 11% and 64% for predicting no change", "least_change_taken_as_resolved": "26%"}, "refractive index": {"bar": "missed, with an error in a change of 4.1% among films, against a bar of 3.5% and 19% for predicting no change", "least_change_taken_as_resolved": "7%"}, "dielectric constant κ": {"bar": "missed, with an error in a change of 37% (45% among films), against a bar of 15% and 90% for predicting no change", "least_change_taken_as_resolved": "57%"}, "Tauc gap": {"bar": "missed, with an error in a change of 23%, against a bar of 9% and 39% for predicting no change", "least_change_taken_as_resolved": "26%"}, "mean bond length": {"bar": "missed, with an error in a change of 2.7% among films, against a bar of 2% and 22% for predicting no change", "least_change_taken_as_resolved": "4%"}, "mean coordination number": {"bar": "missed, with an error in a change of 13% (15% among films), against a bar of 10% and 69% for predicting no change", "least_change_taken_as_resolved": "17%"}}}, "atoms_in_the_cell": {"Al": 4, "O": 69, "Si": 8, "Ta": 14, "Zr": 6}, "density_g_per_cm3": 5.148, "youngs_modulus_gpa": 69.287, "mean_coordination": 5.0, "mean_bond_length_angstrom": 1.901, "formation_energy_ev_per_atom": -3.094, "bulk_modulus_gpa": 56.14, "shear_modulus_gpa": 26.766, "failures": [], "structure_from_the_learned_potential": {"cubic_cell_side_angstrom": 11.35, "positions_angstrom": {"Al": [[8.696, 1.419, 1.337], [2.741, 1.71, 8.304], [7.801, 6.811, 11.231], [9.763, 6.017, 2.253]], "O": [[3.285, 10.596, 1.736], [5.668, 1.902, 3.939], [7.119, 2.464, 1.805], [1.782, 2.765, 0.8], [0.032, 5.88, 8.015], [5.387, 10.558, 10.722], [1.754, 5.584, 10.039], [5.786, 9.152, 8.146], [6.695, 5.655, 0.666], [5.868, 2.878, 6.308], [4.716, 8.873, 3.171], [5.124, 4.503, 8.392], [9.806, 2.382, 8.813], [5.764, 4.359, 3.106], [8.556, 11.049, 1.967], [6.461, 6.775, 7.774], [8.266, 1.662, 5.96], [4.057, 0.509, 8.462], [1.155, 1.023, 8.679], [9.177, 4.46, 1.599], [6.884, 9.24, 1.382], [7.646, 0.781, 11.241], [3.944, 4.482, 11.081], [4.481, 8.411, 0.326], [9.601, 2.036, 2.766], [11.237, 2.018, 6.263], [5.315, 2.049, 10.639], [9.011, 4.03, 4.868], [1.21, 9.198, 0.914], [0.525, 2.526, 3.854], [2.962, 3.101, 9.303], [7.714, 3.188, 10.533], [2.559, 2.06, 6.598], [7.585, 10.675, 6.913], [3.574, 9.636, 9.308], [5.07, 8.45, 5.786], [4.356, 6.803, 9.515], [9.787, 11.326, 4.573], [0.91, 4.63, 5.875], [5.785, 0.158, 1.989], [8.078, 4.226, 7.759], [10.527, 8.879, 3.119], [7.914, 5.831, 3.245], [10.202, 1.6, 0.415], [0.844, 0.089, 2.258], [8.74, 8.555, 7.567], [1.878, 9.19, 3.451], [3.068, 0.746, 10.785], [2.8, 9.592, 5.914], [0.124, 6.618, 2.017], [10.143, 6.249, 4.067], [5.412, 5.236, 5.575], [6.921, 1.449, 8.666], [3.184, 3.559, 4.435], [2.667, 6.887, 4.202], [7.911, 9.04, 4.576], [2.603, 5.691, 7.531], [9.61, 9.573, 0.122], [5.281, 0.112, 6.153], [7.942, 6.326, 5.83], [8.36, 5.833, 9.917], [10.678, 4.559, 10.088], [4.374, 2.394, 1.711], [7.022, 8.238, 10.505], [0.752, 7.194, 5.88], [10.088, 10.874, 7.832], [9.08, 7.135, 1.053], [8.116, 10.365, 9.468], [11.112, 7.228, 10.259]], "Si": [[6.824, 1.832, 10.25], [5.691, 1.698, 2.333], [1.783, 10.144, 2.076], [8.753, 5.599, 4.66], [0.224, 5.831, 9.629], [1.148, 5.962, 6.848], [8.656, 10.093, 7.995], [4.024, 11.112, 9.965]], "Ta": [[3.496, 2.654, 0.021], [7.887, 10.125, 11.349], [10.859, 1.215, 7.931], [5.053, 3.602, 4.659], [7.307, 4.515, 1.935], [6.718, 1.15, 6.813], [5.165, 8.406, 9.878], [3.555, 8.454, 4.588], [5.022, 9.77, 1.556], [3.447, 5.088, 9.305], [8.921, 4.149, 9.448], [6.42, 5.065, 7.201], [9.095, 10.023, 3.527], [1.594, 3.019, 5.324]], "Zr": [[10.944, 8.132, 0.609], [0.621, 7.464, 3.888], [0.229, 1.869, 1.732], [9.749, 2.142, 4.698], [4.289, 10.071, 7.155], [7.147, 8.236, 6.419]]}}, "structure_relaxed_by_dft": {"cubic_cell_side_angstrom": 11.337, "positions_angstrom": {"Al": [[8.685, 1.416, 1.313], [2.745, 1.716, 8.307], [7.808, 6.819, 11.202], [9.746, 6.006, 2.253]], "O": [[3.31, 10.575, 1.762], [5.71, 1.901, 3.958], [7.111, 2.448, 1.781], [1.781, 2.802, 0.807], [0.031, 5.823, 8.026], [5.408, 10.541, 10.731], [1.765, 5.575, 10.059], [5.775, 9.153, 8.135], [6.694, 5.677, 0.646], [5.891, 2.914, 6.298], [4.728, 8.832, 3.202], [5.13, 4.483, 8.41], [9.819, 2.399, 8.811], [5.819, 4.366, 3.114], [8.541, 11.036, 1.914], [6.443, 6.756, 7.776], [8.268, 1.65, 5.966], [4.079, 0.536, 8.475], [1.17, 1.007, 8.659], [9.188, 4.444, 1.569], [6.907, 9.193, 1.408], [7.645, 0.796, 11.199], [3.975, 4.486, 11.089], [4.486, 8.393, 0.338], [9.573, 2.028, 2.745], [11.231, 1.995, 6.246], [5.309, 2.041, 10.623], [8.944, 3.988, 4.821], [1.197, 9.221, 0.93], [0.499, 2.534, 3.834], [2.949, 3.101, 9.319], [7.696, 3.22, 10.524], [2.58, 2.082, 6.605], [7.546, 10.663, 6.893], [3.584, 9.646, 9.318], [5.023, 8.439, 5.816], [4.351, 6.801, 9.499], [9.714, 11.285, 4.521], [0.928, 4.611, 5.872], [5.808, 0.137, 2.014], [8.085, 4.227, 7.733], [10.479, 8.857, 3.098], [7.953, 5.835, 3.188], [10.199, 1.582, 0.398], [0.868, 0.127, 2.29], [8.705, 8.536, 7.544], [1.874, 9.186, 3.464], [3.067, 0.748, 10.804], [2.776, 9.612, 5.91], [0.118, 6.616, 2.024], [10.149, 6.204, 4.089], [5.353, 5.249, 5.579], [6.916, 1.473, 8.638], [3.177, 3.531, 4.393], [2.637, 6.864, 4.189], [7.851, 9.007, 4.556], [2.607, 5.683, 7.542], [9.588, 9.561, 0.074], [5.231, 0.133, 6.136], [7.89, 6.292, 5.794], [8.362, 5.85, 9.883], [10.669, 4.562, 10.133], [4.38, 2.376, 1.73], [7.025, 8.25, 10.495], [0.755, 7.186, 5.9], [10.065, 10.852, 7.805], [9.084, 7.133, 1.043], [8.072, 10.366, 9.434], [11.118, 7.237, 10.242]], "Si": [[6.821, 1.855, 10.222], [5.703, 1.683, 2.347], [1.79, 10.157, 2.097], [8.73, 5.569, 4.639], [0.234, 5.818, 9.646], [1.148, 5.939, 6.856], [8.629, 10.081, 7.968], [4.046, 11.125, 9.98]], "Ta": [[3.497, 2.661, 0.04], [7.861, 10.122, 11.321], [10.851, 1.202, 7.927], [5.047, 3.612, 4.644], [7.312, 4.498, 1.884], [6.695, 1.148, 6.792], [5.164, 8.404, 9.865], [3.519, 8.436, 4.592], [5.038, 9.727, 1.586], [3.455, 5.079, 9.309], [8.928, 4.155, 9.426], [6.406, 5.04, 7.187], [9.023, 9.979, 3.479], [1.594, 2.995, 5.309]], "Zr": [[10.935, 8.139, 0.607], [0.601, 7.443, 3.891], [0.221, 1.9, 1.725], [9.735, 2.112, 4.681], [4.255, 10.075, 7.161], [7.11, 8.207, 6.404]]}}, "run_times": ["melt and quench on the learned potential PET-MAD-S 1.6 (with VASP's single points, to correct its pressure), 6 runs (100 to 101 atoms): 5,637 to 5,931 s each on 4 vCPUs (AMD EPYC).", "r²SCAN+rVV10 relaxation in VASP, 6 runs (100 to 101 atoms): 244 to 1,540 s each on 16 vCPUs (Intel Xeon).", "r²SCAN response to a field in VASP, 4 runs (100 to 101 atoms): 939 to 2,658 s each on 16 vCPUs (AMD EPYC, Intel Xeon).", "r²SCAN+rVV10 force constants in VASP, 4 runs (100 to 101 atoms): 423 to 735 s each on 16 vCPUs (AMD EPYC, Intel Xeon).", "r²SCAN+rVV10 elastic constants in VASP, 6 runs (100 to 101 atoms): 638 to 1,479 s each on 16 vCPUs (AMD EPYC, Intel Xeon).", "HSE06 levels in VASP, 4 runs (100 to 101 atoms): 164 to 193 s each on 16 vCPUs (AMD EPYC, Intel Xeon).", "r²SCAN optical spectrum in VASP, 4 runs (100 to 101 atoms): 430 to 681 s each on 16 vCPUs (AMD EPYC, Intel Xeon)."]}